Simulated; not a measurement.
{"formula": "CrCl3", "space_group": "C2/m", "property": "the band gap in LAK, TASK, mTASK or HLE17, semilocal stand-ins for a hybrid", "method": {"name": "a meta-GGA made for gaps, starting from the crystal as relaxed in r²SCAN+U+rVV10 (U = 1 eV on Cr)", "program": "VASP 6.6.1", "settings": {"functional": "LAK"}, "run_in": "LAK", "in_general": "Each meta-GGA is self-consistent on the ground state's structure and magnetic order, without spin–orbit coupling. Against measured gaps, our mean signed errors for s–p semiconductors and for insulators over 4.5 eV were: TASK +0.1 and −0.5 eV, mTASK +0.4 and +0.5, LAK −0.2 and −2.4, HLE17 −0.3 and −1.7, and r²SCAN −0.6 and −2.5. All were low for oxides with empty d shells, and TASK averaged −0.7 in oxides and fluorides. VASP gives the levels, and our own scripts find the band edges. Any check in GPAW calls Libxc through a wrapper of our own for LAK and HLE17, and makes some of its PAW files afresh.", "caveats": ["An early structure has it in P3₂12. This is the accepted one at room temperature, in C2/m."]}, "values": {"band_gap_in_LAK_in_eV": 2.72, "excess_of_the_least_direct_gap_over_the_band_gap_in_LAK_in_eV": 0.05}, "structure": {"cell": {"a": 5.976, "b": 10.345, "c": 6.086, "beta": 108.55}, "sites": [["Cr", "4g", 0, 0.1666, 0], ["Cl", "4i", 0.2211, 0, 0.2331], ["Cl", "8j", 0.251, 0.3236, 0.2307]], "relaxed_in": "r²SCAN+U+rVV10 (U = 1 eV on Cr)", "starting_structure": "a calculated one from the Materials Project"}, "notes_on_the_results": {"notes": ["Band gap in LAK, by VASP, on the structure and in the magnetic order that r²SCAN+U+rVV10 gave: 2.72 eV, indirect, from the zone-boundary point k = (0, 1, 0) to a point near k = (0.14, 1, 0.36). Both edges belong to the majority spin. The least direct gap within one spin is 2.78 eV, at the zone-boundary point k = (0, 1, 0). Here k is in the reciprocal axes of the conventional cell.", "Band gap in r²SCAN+U+rVV10 itself, by our DFT code in the ground state: 2.58 eV, indirect, from the zone-boundary point k = (0, 1, 0) to a point near k = (0.14, 1, 0.36).", "Moments within atomic spheres in LAK: Cr 2.71 μB (r²SCAN+U+rVV10 has 2.74)."]}, "run_times": {"this_calculation": ["VASP, LAK ground state and band-edge search, including its r²SCAN start (8 atoms, 60 k-points, spin-polarised): 11 min on 16 vCPUs (AMD EPYC)."]}}